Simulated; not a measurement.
{"material": "amorphous SnO₂ on monolayer MoS₂", "family": "amorphous insulators on monolayer channels", "design": {"channel": "MoS2", "host": "Sn", "guest": "Sn", "share": 0.3, "nitrogen": 0}, "what": "one periodic stack of amorphous SnO₂ and monolayer MoS₂, with two interfaces", "formula": "Mo12Sn40H8O84S24", "method": "A stack is periodic, with one perfect trigonal prismatic sheet of 12 formula units between the two faces of a film of the insulator. The film was melted and quenched alone by the learned potential PET-MAD, with every mass set to 25 u, and four hydrogens on each face, which extra anions balance (two H₂O in an oxide). Restraints kept it within 21 Å, the anions apart, and each hydrogen on an anion near its face. That potential, with D3's dispersion, laid the sheet on the film and set the stack's height. Then r²SCAN+rVV10 relaxed its atoms for up to about eight steps at Γ, and r²SCAN at one other k-point lined up the sheet and the film's middle by the potentials at their atoms. The insulator's edges are medians over 6 cells of the glass alone, which PET-MAD quenched and r²SCAN relaxed. They are from PBE0 with 1/ε∞ of exact exchange, in one snapshot of PET-MAD's zero-point and 300 K vibrations. The sheet is cut from the 2H crystal, as r²SCAN+rVV10 relaxes that. Its edges are the free sheet's in HSE06, each moved as spin–orbit coupling moves r²SCAN's. The code is our DFT code, but for the crystal, the spin–orbit shifts and the glass's ε∞, which are VASP's.", "check_against_measurements": {"summary": "This method failed its check, against 20 barriers for holes by photoemission on MoS₂ and WS₂ of one or more layers. A change of insulator was 1.31 eV off (root mean square), where 0.5 was allowed and predicting no change gives 1.28. The values were 1.0 eV off, and the worst, one each of TiO₂ and ZnO, 2.5 eV. Three changes of channel on silica were 0.95 eV off, against 0.57. Six conduction edges by internal photoemission were from 0.4 eV too low to 1.4 eV too high. These figures are from before hydrogen was tethered to the anions in the melt. The channel's gap, which the barrier for electrons subtracts, is unchecked, as are the density, the permittivity and the bonds.", "properties": {}}, "caveats": ["The barriers rest on the dipoles of the film's faces, which the potential and the assumed amount of hydrogen set, and the standard errors leave that out. The potential feels no long-range field, and nothing keeps a film unpolarised. So a stack's barriers are for the film's middle, between faces whose own can differ by 2 eV. An insulator that is grown on a sheet may meet it quite differently, and its screening of the sheet's gap isn't included.", "A stack has a gap if r²SCAN gives it over 0.3 eV at its one k-point. The others are averaged in, and the mean is unsound if they are the majority.", "By our own rule, a cell is partly crystallised if its cations' strongest Bragg peak is over half a perfect crystal's. Glassy ones have 0.15 to 0.4 of it, and some lie between.", "The hybrid's gaps of these glasses can miss those of real films by about 2 eV either way. Silica's is 9.9 eV against a measured 8.9 (Afanas'ev and Stesmans, 2000).", "The quick quench leaves defects in some films, such as molecules of water, or silicon with under four anions."], "this_stack": {"electron_barrier_ev": -1.827, "hole_barrier_ev": 2.627, "r2scan_gap_at_one_k_point_ev": 0.495}, "mean_of_all_stacks": {"electron_barrier_ev": -1.781, "hole_barrier_ev": 2.582, "percent_with_a_gap": 81.25}, "partly_crystallised": false, "strongest_bragg_peak_of_the_cations": 0.285, "closest_pair_across_without_hydrogen": {"atoms": "S–O", "angstrom": 2.84}, "hydrogens_on_no_anion": 0, "oxygens_with_two_or_more_hydrogens": 2, "quench_ps": 14.4, "structure_from_learned_potential": {"lattice_angstrom": [[11.0, 0.0, 0.0], [-5.5, 9.526, 0.0], [0.0, 0.0, 25.994]], "sites_fractional": [["Mo", 0.2028, 0.6591, 0.0637], ["S", 0.8668, 0.3243, 0.0044], ["S", 0.8677, 0.326, 0.1243], ["Mo", 0.3677, 0.9929, 0.0647], ["S", 0.0347, 0.6571, 0.0046], ["S", 0.0366, 0.6591, 0.1223], ["Mo", 0.2006, 0.1577, 0.0647], ["S", 0.867, 0.825, 0.0042], ["S", 0.8671, 0.8242, 0.1239], ["Mo", 0.3675, 0.4922, 0.0642], ["S", 0.0342, 0.1569, 0.0058], ["S", 0.0334, 0.1585, 0.1245], ["Mo", 0.5349, 0.8259, 0.064], ["S", 0.2006, 0.4911, 0.0041], ["S", 0.201, 0.4926, 0.124], ["Mo", 0.5341, 0.3258, 0.0644], ["S", 0.2012, 0.9926, 0.0045], ["S", 0.1997, 0.9908, 0.1244], ["Mo", 0.7001, 0.6582, 0.0641], ["S", 0.3669, 0.3249, 0.0046], ["S", 0.3669, 0.3256, 0.1239], ["Mo", 0.8668, 0.9911, 0.0645], ["S", 0.5337, 0.6587, 0.0041], ["S", 0.5341, 0.6591, 0.124], ["Mo", 0.7013, 0.1592, 0.0646], ["S", 0.3687, 0.8286, 0.005], ["S", 0.3691, 0.826, 0.1238], ["Mo", 0.8669, 0.4905, 0.0641], ["S", 0.5346, 0.1592, 0.0049], ["S", 0.5349, 0.1604, 0.1243], ["Mo", 0.0344, 0.8253, 0.0637], ["S", 0.7002, 0.4916, 0.0042], ["S", 0.7008, 0.4928, 0.1241], ["Mo", 0.0334, 0.3248, 0.0644], ["S", 0.7016, 0.9934, 0.0045], ["S", 0.7005, 0.9921, 0.1243], ["Sn", 0.3857, 0.8178, 0.2763], ["O", 0.7423, 0.6535, 0.8596], ["O", 0.4178, 0.5859, 0.5849], ["Sn", 0.6421, 0.3409, 0.4527], ["O", 0.7163, 0.8807, 0.5871], ["O", 0.3221, 0.2372, 0.4232], ["O", 0.7881, 0.408, 0.6294], ["O", 0.2236, 0.7789, 0.2309], ["Sn", 0.6085, 0.195, 0.8057], ["Sn", 0.7794, 0.6233, 0.3794], ["O", 0.9081, 0.5648, 0.8069], ["Sn", 0.9319, 0.8142, 0.8566], ["O", 0.5532, 0.9325, 0.3253], ["O", 0.2098, 0.5317, 0.6709], ["O", 0.1301, 0.6299, 0.4228], ["Sn", 0.9102, 0.1638, 0.3795], ["O", 0.672, 0.9331, 0.8167], ["Sn", 0.126, 0.318, 0.66], ["O", 0.1035, 0.6856, 0.604], ["O", 0.0901, 0.1447, 0.6136], ["O", 0.5954, 0.4771, 0.4154], ["Sn", 0.1073, 0.7843, 0.5315], ["Sn", 0.4416, 0.8463, 0.8331], ["Sn", 0.1522, 0.6845, 0.883], ["O", 0.2285, 0.7701, 0.8135], ["O", 0.7829, 0.2803, 0.4789], ["O", 0.4488, 0.3372, 0.6092], ["Sn", 0.7101, 0.5358, 0.7962], ["O", 0.8395, 0.1552, 0.3098], ["Sn", 0.2942, 0.6167, 0.4655], ["Sn", 0.068, 0.7222, 0.7585], ["Sn", 0.3026, 0.6505, 0.734], ["Sn", 0.6612, 0.1452, 0.294], ["O", 0.0507, 0.4804, 0.8749], ["O", 0.2691, 0.9821, 0.3421], ["O", 0.9973, 0.2404, 0.7964], ["O", 0.819, 0.4829, 0.4166], ["O", 0.4533, 0.6989, 0.248], ["Sn", 0.2703, 0.1421, 0.6017], ["O", 0.4817, 0.4559, 0.2275], ["O", 0.8633, 0.1517, 0.5611], ["Sn", 0.4919, 0.4534, 0.6765], ["O", 0.4177, 0.8033, 0.6333], ["O", 0.9195, 0.6433, 0.7059], ["O", 0.0036, 0.2417, 0.9052], ["O", 0.5089, 0.2805, 0.5121], ["O", 0.7184, 0.6892, 0.7547], ["O", 0.2638, 0.9937, 0.5512], ["O", 0.1123, 0.4323, 0.4921], ["O", 0.7824, 0.3089, 0.7562], ["O", 0.5081, 0.1462, 0.4246], ["Sn", 0.4077, 0.5203, 0.284], ["Sn", 0.131, 0.5191, 0.347], ["Sn", 0.8632, 0.0992, 0.8449], ["Sn", 0.9279, 0.9299, 0.4365], ["O", 0.476, 0.0346, 0.8462], ["O", 0.9233, 0.6349, 0.2154], ["O", 0.9731, 0.3615, 0.3914], ["O", 0.1033, 0.5409, 0.7593], ["O", 0.7234, 0.0308, 0.4132], ["O", 0.2601, 0.263, 0.5364], ["Sn", 0.0727, 0.2572, 0.5342], ["O", 0.5562, 0.0198, 0.5203], ["O", 0.9252, 0.2169, 0.6776], ["O", 0.9792, 0.7854, 0.3974], ["O", 0.4735, 0.6294, 0.7027], ["O", 0.9214, 0.9786, 0.8794], ["Sn", 0.9045, 0.6131, 0.6332], ["Sn", 0.4121, 0.0593, 0.4933], ["Sn", 0.687, 0.2873, 0.6889], ["O", 0.7506, 0.7906, 0.3935], ["O", 0.9559, 0.595, 0.5114], ["O", 0.7498, 0.3095, 0.2446], ["Sn", 0.5854, 0.826, 0.3831], ["Sn", 0.7914, 0.7759, 0.5423], ["Sn", 0.4624, 0.4432, 0.5409], ["O", 0.2346, 0.7893, 0.7091], ["O", 0.0329, 0.8651, 0.7908], ["O", 0.5821, 0.3518, 0.8266], ["O", 0.665, 0.5769, 0.5262], ["O", 0.382, 0.3516, 0.331], ["Sn", 0.3903, 0.1778, 0.3629], ["O", 0.6312, 0.1029, 0.6487], ["O", 0.6496, 0.6114, 0.6362], ["O", 0.9333, 0.7726, 0.5896], ["O", 0.4296, 0.6717, 0.7988], ["O", 0.5227, 0.1336, 0.733], ["O", 0.4083, 0.5178, 0.4776], ["O", 0.3512, 0.7542, 0.9005], ["O", 0.2502, 0.4913, 0.4005], ["O", 0.2036, 0.4607, 0.2893], ["Sn", 0.9626, 0.4635, 0.4605], ["O", 0.3266, 0.0579, 0.6557], ["O", 0.9592, 0.1422, 0.4701], ["O", 0.5153, 0.0131, 0.2404], ["O", 0.2377, 0.2292, 0.8772], ["O", 0.4779, 0.8642, 0.7404], ["O", 0.1221, 0.402, 0.5904], ["Sn", 0.5663, 0.7394, 0.6341], ["Sn", 0.1768, 0.8181, 0.3884], ["O", 0.4982, 0.6253, 0.3528], ["O", 0.989, 0.5685, 0.323], ["Sn", 0.7435, 0.07, 0.4936], ["O", 0.7555, 0.8846, 0.4869], ["O", 0.2364, 0.8976, 0.4606], ["Sn", 0.6246, 0.7978, 0.7555], ["O", 0.7799, 0.2292, 0.85], ["O", 0.4493, 0.7936, 0.4368], ["Sn", 0.2467, 0.6207, 0.5986], ["O", 0.2898, 0.3238, 0.6938], ["O", 0.2651, 0.7112, 0.5279], ["O", 0.6157, 0.4144, 0.7199], ["O", 0.5686, 0.2374, 0.3267], ["O", 0.9816, 0.8698, 0.5012], ["O", 0.0112, 0.0602, 0.3782], ["O", 0.7287, 0.5696, 0.3083], ["O", 0.2694, 0.7353, 0.3411], ["Sn", 0.8378, 0.4994, 0.2716], ["Sn", 0.7912, 0.0643, 0.6326], ["Sn", 0.9539, 0.397, 0.8056], ["O", 0.7044, 0.8969, 0.6849], ["Sn", 0.3975, 0.4386, 0.4028], ["O", 0.0526, 0.7809, 0.9052], ["Sn", 0.423, 0.9613, 0.6829], ["H", 0.4873, 0.0514, 0.2123], ["H", 0.4915, 0.3796, 0.241], ["H", 0.2058, 0.6961, 0.2119], ["H", 0.0189, 0.7023, 0.226], ["H", 0.2153, 0.197, 0.8421], ["H", 0.0916, 0.2403, 0.8995], ["H", 0.3375, 0.2938, 0.8768], ["H", 0.0271, 0.3417, 0.8983]]}, "structure_after_r2scan": {"lattice_angstrom": [[11.0, 0.0, 0.0], [-5.5, 9.526, 0.0], [0.0, 0.0, 25.994]], "sites_fractional": [["Mo", 0.2791, 0.6693, 0.0617], ["S", 0.9422, 0.3359, 0.0031], ["S", 0.9434, 0.3366, 0.1228], ["Mo", 0.4432, 0.0021, 0.0619], ["S", 0.1113, 0.6676, 0.002], ["S", 0.1109, 0.6696, 0.1206], ["Mo", 0.2771, 0.169, 0.0616], ["S", 0.9419, 0.8377, 0.0025], ["S", 0.9442, 0.836, 0.1221], ["Mo", 0.4436, 0.5025, 0.062], ["S", 0.1098, 0.1694, 0.0025], ["S", 0.1117, 0.1702, 0.1223], ["Mo", 0.611, 0.8361, 0.0632], ["S", 0.277, 0.5019, 0.0017], ["S", 0.278, 0.503, 0.1224], ["Mo", 0.6097, 0.3356, 0.061], ["S", 0.2771, 0.0024, 0.0012], ["S", 0.2761, 0.0024, 0.1217], ["Mo", 0.7767, 0.6692, 0.0622], ["S", 0.443, 0.336, 0.0012], ["S", 0.4438, 0.3351, 0.1212], ["Mo", 0.9434, 0.0033, 0.0627], ["S", 0.6106, 0.6703, 0.0022], ["S", 0.6098, 0.6679, 0.1227], ["Mo", 0.7767, 0.1692, 0.0628], ["S", 0.4471, 0.837, 0.0029], ["S", 0.4432, 0.8358, 0.1226], ["Mo", 0.9418, 0.5017, 0.0622], ["S", 0.6103, 0.168, 0.0017], ["S", 0.6088, 0.1698, 0.1219], ["Mo", 0.1098, 0.8366, 0.0612], ["S", 0.7769, 0.5033, 0.0014], ["S", 0.774, 0.5004, 0.1216], ["Mo", 0.1102, 0.3366, 0.0624], ["S", 0.7766, 0.0029, 0.0027], ["S", 0.7774, 0.0033, 0.1231], ["Sn", 0.3745, 0.8246, 0.2768], ["O", 0.7145, 0.6417, 0.8606], ["O", 0.3944, 0.584, 0.5849], ["Sn", 0.6226, 0.3439, 0.4551], ["O", 0.6925, 0.8756, 0.5879], ["O", 0.3021, 0.2377, 0.4238], ["O", 0.7701, 0.4059, 0.6315], ["O", 0.2178, 0.8056, 0.2339], ["Sn", 0.5873, 0.1842, 0.8062], ["Sn", 0.7603, 0.6222, 0.3787], ["O", 0.8806, 0.5498, 0.8076], ["Sn", 0.9054, 0.8012, 0.861], ["O", 0.5368, 0.9362, 0.327], ["O", 0.1822, 0.5283, 0.6712], ["O", 0.1122, 0.6305, 0.4233], ["Sn", 0.8924, 0.1645, 0.3813], ["O", 0.6491, 0.9259, 0.8168], ["Sn", 0.1033, 0.3146, 0.6615], ["O", 0.0798, 0.6822, 0.6041], ["O", 0.0687, 0.1394, 0.6175], ["O", 0.5762, 0.4775, 0.4154], ["Sn", 0.0868, 0.7829, 0.5316], ["Sn", 0.4122, 0.8349, 0.8353], ["Sn", 0.1276, 0.669, 0.8894], ["O", 0.1985, 0.7587, 0.8185], ["O", 0.7633, 0.2809, 0.4802], ["O", 0.4224, 0.3343, 0.6111], ["Sn", 0.6853, 0.5252, 0.7981], ["O", 0.8235, 0.1562, 0.3113], ["Sn", 0.2748, 0.6162, 0.4664], ["Sn", 0.043, 0.7127, 0.7623], ["Sn", 0.2773, 0.6452, 0.7344], ["Sn", 0.6497, 0.1528, 0.294], ["O", 0.0304, 0.4672, 0.8752], ["O", 0.2486, 0.9842, 0.344], ["O", 0.9724, 0.2274, 0.7961], ["O", 0.7981, 0.4815, 0.4167], ["O", 0.4349, 0.6992, 0.2498], ["Sn", 0.2466, 0.1384, 0.6028], ["O", 0.4558, 0.452, 0.2275], ["O", 0.8422, 0.1458, 0.5619], ["Sn", 0.4704, 0.4507, 0.6791], ["O", 0.3931, 0.799, 0.6341], ["O", 0.8991, 0.644, 0.7077], ["O", 0.9879, 0.226, 0.9053], ["O", 0.4865, 0.28, 0.5137], ["O", 0.6744, 0.6658, 0.7546], ["O", 0.2415, 0.9923, 0.5514], ["O", 0.0913, 0.4334, 0.4931], ["O", 0.7605, 0.2976, 0.7565], ["O", 0.4903, 0.1498, 0.426], ["Sn", 0.3875, 0.5192, 0.2843], ["Sn", 0.1141, 0.5217, 0.3476], ["Sn", 0.841, 0.0882, 0.8462], ["Sn", 0.9067, 0.9267, 0.4373], ["O", 0.4508, 0.025, 0.8457], ["O", 0.9268, 0.6452, 0.2138], ["O", 0.9549, 0.3625, 0.3918], ["O", 0.0797, 0.5317, 0.7605], ["O", 0.7037, 0.0302, 0.4142], ["O", 0.2348, 0.259, 0.5375], ["Sn", 0.0501, 0.2573, 0.534], ["O", 0.5344, 0.0191, 0.5206], ["O", 0.9021, 0.2132, 0.6782], ["O", 0.9594, 0.7839, 0.3981], ["O", 0.4465, 0.6244, 0.7024], ["O", 0.8867, 0.961, 0.8823], ["Sn", 0.8825, 0.6116, 0.6352], ["Sn", 0.3905, 0.0589, 0.4936], ["Sn", 0.6656, 0.2802, 0.6895], ["O", 0.7303, 0.7885, 0.3944], ["O", 0.935, 0.5962, 0.5102], ["O", 0.741, 0.3192, 0.2463], ["Sn", 0.5655, 0.8256, 0.3836], ["Sn", 0.7685, 0.7724, 0.543], ["Sn", 0.438, 0.4404, 0.5427], ["O", 0.2099, 0.7855, 0.712], ["O", 0.9987, 0.8501, 0.7938], ["O", 0.5573, 0.3389, 0.8266], ["O", 0.641, 0.5737, 0.5269], ["O", 0.364, 0.3513, 0.3316], ["Sn", 0.373, 0.1798, 0.3636], ["O", 0.6096, 0.0966, 0.649], ["O", 0.6246, 0.6065, 0.6371], ["O", 0.9084, 0.7689, 0.5909], ["O", 0.4023, 0.6641, 0.7992], ["O", 0.4995, 0.126, 0.7335], ["O", 0.3862, 0.5145, 0.4788], ["O", 0.3299, 0.7471, 0.9032], ["O", 0.2312, 0.4914, 0.4014], ["O", 0.1831, 0.4559, 0.2912], ["Sn", 0.9426, 0.4636, 0.4602], ["O", 0.3043, 0.0525, 0.6557], ["O", 0.9389, 0.1437, 0.4702], ["O", 0.5125, 0.0193, 0.2399], ["O", 0.2146, 0.2204, 0.8654], ["O", 0.454, 0.8578, 0.7408], ["O", 0.1009, 0.3976, 0.5913], ["Sn", 0.542, 0.7351, 0.635], ["Sn", 0.157, 0.8171, 0.3883], ["O", 0.4797, 0.6256, 0.3534], ["O", 0.9725, 0.5731, 0.325], ["Sn", 0.722, 0.0691, 0.4943], ["O", 0.7361, 0.8845, 0.4881], ["O", 0.2167, 0.8971, 0.4606], ["Sn", 0.5978, 0.7899, 0.7565], ["O", 0.7573, 0.2178, 0.8509], ["O", 0.431, 0.7923, 0.4381], ["Sn", 0.2232, 0.6174, 0.5991], ["O", 0.2678, 0.3261, 0.697], ["O", 0.2437, 0.7098, 0.5286], ["O", 0.5921, 0.4046, 0.7199], ["O", 0.5503, 0.2368, 0.3273], ["O", 0.9604, 0.8677, 0.5022], ["O", 0.9908, 0.0584, 0.3795], ["O", 0.7167, 0.5761, 0.3068], ["O", 0.253, 0.7378, 0.3411], ["Sn", 0.8317, 0.5125, 0.2694], ["Sn", 0.7692, 0.058, 0.634], ["Sn", 0.9313, 0.386, 0.8068], ["O", 0.683, 0.8906, 0.6862], ["Sn", 0.3785, 0.4392, 0.4033], ["O", 0.0195, 0.7588, 0.9085], ["Sn", 0.3986, 0.9555, 0.6844], ["H", 0.4845, 0.0575, 0.2117], ["H", 0.4661, 0.3751, 0.2404], ["H", 0.2166, 0.7575, 0.2025], ["H", 0.02, 0.7152, 0.2262], ["H", 0.203, 0.2214, 0.8285], ["H", 0.075, 0.2241, 0.8968], ["H", 0.3146, 0.2608, 0.8707], ["H", 0.0106, 0.326, 0.8996]]}, "definitions": "The barrier for holes is the channel's valence edge less the insulator's, and that for electrons is the insulator's conduction edge less the channel's. By our own rule, the glass's valence edge passes over one filled level for every 20 anions, which in oxides usually puts it 0.2 to 0.7 eV under the highest, and with nitrogen can put it further. Its conduction edge passes over up to as many empty levels that are spread over fewer than ten atoms.", "run_times": ["r²SCAN and HSE06 on the channel in our DFT code, 2 runs (3 to 12 atoms): 8 to 30 s each on 16 vCPUs (AMD EPYC, Intel Xeon).", "melt, quench and vibrations of the glass with PET-MAD, 6 runs (111 atoms): 838 to 2,584 s each on 4 vCPUs (AMD EPYC, Intel Xeon).", "r²SCAN relaxation of the glass in our DFT code, 6 runs (111 atoms): 96 to 337 s each on 16 vCPUs (AMD EPYC).", "levels of the glass in our DFT code, once with HSE06 and twice with dielectric-dependent PBE0, 6 runs (111 atoms): 281 to 1,157 s each on 16 vCPUs (AMD EPYC, Intel Xeon).", "melt and quench of the film with PET-MAD, 16 runs (132 atoms): 1,699 to 2,839 s each on 4 vCPUs (AMD EPYC).", "relaxation of the sheet on the film with PET-MAD and D3, 16 runs (168 atoms): 515 to 699 s each on 4 vCPUs (AMD EPYC).", "r²SCAN+rVV10 relaxation of the stack in our DFT code, 16 runs (168 atoms): 71 to 121 s each on 16 vCPUs (AMD EPYC, Intel Xeon)."]}